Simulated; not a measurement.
{"formula": "LiInO2", "space_group": "I4_1/amd", "property": "Bader charges", "method": {"name": "r²SCAN, with Bader's analysis of the density", "program": "our DFT code", "known_error": "In our tests on over 100 crystals, our DFT code's and VASP's mean charges of an element differed by 0.01 e in the median, and by about 0.3 e at most, in perchlorates, where our DFT code's match a calculation with all the electrons."}, "notes": ["A Bader charge is not an oxidation state: in a salt it's usually smaller, and in an alloy it also counts how the atoms share the space.", "Our own script averages the atoms' charges, and gives any maximum of the density on a bond between two like atoms of a non-metal or metalloid to those atoms.", "The remaining notes are on the crystal's structure and ground state.", "The gap in r²SCAN is typically 20 to 30% too narrow, by our tests."], "structure": {"origin_choice": 2, "cell": {"a": 4.325, "c": 9.319}, "sites": [["Li", "4a", 0, 0.75, 0.125], ["In", "4b", 0, 0.25, 0.375], ["O", "8e", 0, 0.25, 0.141]], "relaxed_in": "r²SCAN", "starting_structure": "a calculated one from the Materials Project"}, "values": {"mean_charges_e": {"Li": 0.91, "In": 1.93, "O": -1.42}, "mean_basin_volumes_Å3": {"Li": 3.3, "In": 11.3, "O": 14.5}}, "ground_state": {"method": "r²SCAN", "program": "our DFT code", "energy_above_hull_meV_per_atom": 0, "magnetic_order": "none"}, "run_times": {"this_property": ["Our DFT code, r²SCAN single point with Bader charges (8 atoms, 432 k-points): 7 s on 4 vCPUs (AMD EPYC)."]}}